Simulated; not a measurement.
{"formula": "Ba6Bi2PN", "space_group": "P2_1/c", "property": "band gap under pressure", "method": {"name": "r²SCAN+rVV10, from cells of slightly less and more volume with the shape and atoms relaxed, at 0 K", "program": "dft", "known_error": "In our tests of r²SCAN on nine mostly stiff crystals without moments, the gap's dE/d ln V was on average 1.0 eV from the measured one and its dE/dP 7 meV per GPa, though a soft crystal's error per GPa can be many times that."}, "notes": ["The slopes leave out spin–orbit coupling, which can change them."], "caution": "Some of these results are doubtful; see the notes after them.", "values": {"gap_slope_with_pressure_meV_per_GPa": null, "gap_slope_with_log_volume_eV": null, "least_direct_gap_slope_with_log_volume_eV": null, "hydrostatic_bulk_modulus_GPa": 33.3}, "structure": {"cell": {"a": 8.05, "b": 8.225, "c": 14.046, "beta": 124.76}, "sites": [["Ba", "4e", 0.1934, 0.0185, 0.2644], ["Ba", "4e", 0.2566, 0.6919, 0.0375], ["Ba", "4e", 0.3485, 0.219, 0.0385], ["Bi", "4e", 0.262, 0.0455, 0.7505], ["P", "2a", 0, 0, 0], ["N", "2d", 0.5, 0, 0.5]], "relaxed_in": "r²SCAN+rVV10", "starting_structure": "a calculated one from the Alexandria database"}, "ground_state": {"method": "r²SCAN+rVV10", "program": "dft", "energy_above_hull_meV_per_atom": 60, "band_gap_eV": 0.84, "band_gap_with_spin_orbit_eV": 0.83, "magnetic_order": "none"}, "notes_on_the_results": {"notes": ["With 2% less and more volume (steps of 0.02 in ln V), and the shape and atoms relaxed, the pressure changes by +0.69 and −0.64 GPa, which is a bulk modulus of 33.3 GPa. Each 1% of volume changes a by 0.33%, b by 0.38% and c by 0.30%, and the angles too.", "The r²SCAN+rVV10 gap changes by −31 meV when squeezed and by +19 meV when stretched. Those make no single slope. The squeezed side alone gives a dE/d ln V of 1.57 eV and the stretched side 0.95, and neither counts as a result.", "The least direct gap changes by −31 meV when squeezed and by +19 meV when stretched. Those make no single slope. The squeezed side alone gives a dE/d ln V of 1.57 eV and the stretched side 0.95, and neither counts as a result.", "The remaining notes are on the crystal's structure and ground state.", "Spin–orbit coupling narrows the gap in r²SCAN+rVV10 little, if at all. In our tests on such compounds of Pb, Bi or Po, that gap was typically 20 to 30% narrower than HSE06's, which may itself be too wide."]}, "run_times": {"this_property": ["r²SCAN+rVV10 relaxation in a fixed cell, 7 runs (20 atoms, 60 k-points): from 18 s (1 step) to 47 s (4 steps) on 16 vCPUs (AMD EPYC), summing to 3.6 min.", "r²SCAN+rVV10 single point with band energies, 3 runs (20 atoms, 36 k-points, bands at 21 k-points): 16 to 19 s each on 16 vCPUs (AMD EPYC), summing to 53 s.", "Together these used 72 vCPU-minutes."]}}